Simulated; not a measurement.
{"material": "amorphous B₄₆Na₂₀Si₂₀Ge₁₄ oxide", "family": "silicate glasses and oxynitrides", "design": {"base": "B", "second": "Na", "second_percent": 20, "third": "Si", "third_percent": 20, "fourth": "Ge", "fourth_percent": 14, "nitrogen": 0}, "nominal_atomic_percent": {"B": 18.62, "Ge": 5.67, "Na": 8.1, "O": 59.51, "Si": 8.1}, "method": "One cell of this glass, which learned potentials quenched from the melt and DFT then relaxed. One cell's values scatter about the glass's. Springs kept the hot anions from pairing. So fast a quench leaves more disorder than a real glass has, and the composition may really crystallise or unmix. VASP then calculated the cells in r²SCAN+rVV10 at one k-point, without spin. A cell counts as relaxed if no force is over 0.15 eV/Å. A learned potential proposes how the ions follow a strain or a field, and directions in which it slides are pinned. That can leave one cell's modulus a fifth too high. The moduli are Voigt's averages, an upper bound. Neighbours are counted within 1.32 times the cation's usual distance to its three nearest anions, and their means are over the cations. The mean bond length averages each kind of bond's median. The formation energy is from the elements' crystals and molecules, whose runs had their own cutoff and k-meshes, with no correction. The electrons' responses are plain r²SCAN's. The spectrum is of independent electrons on a finer mesh, with the empty bands raised by HSE06's shift. Tauc's line is fitted where α is 30,000 to 100,000 per cm, and no gap is given where it ends well below the cells' lowest transitions. The index is at 633 nm, from ε∞ in a finite field, with that spectrum's dispersion.", "check_against_measurements": {"summary": "Against measurements on dense films and bulk glasses of oxides and oxynitrides, this method's mean error, and its root-mean-square error in a change, were: density 1% low and 5% (45 cases); Young's modulus 18% low and 21% (29 cases); index 1% high and 3% (34 cases); dielectric constant κ 3% low and 37% (76 cases); Tauc gap 13% low and 23% (31 cases, and 1 with no value). Over amorphous materials of all sorts, they were 1% high and 2% for 50 bond lengths, and 1% high and 13% for 53 coordination numbers. No formation energy or thermal conductivity was compared.", "properties": {"density": {"bar": "met", "least_change_taken_as_resolved": "12%"}, "Young's modulus": {"bar": "missed, with an error in a change of 21% (23% among films), against a bar of 11% and 64% for predicting no change", "least_change_taken_as_resolved": "26%"}, "refractive index": {"bar": "missed, with an error in a change of 4.1% among films, against a bar of 3.5% and 19% for predicting no change", "least_change_taken_as_resolved": "7%"}, "dielectric constant κ": {"bar": "missed, with an error in a change of 37% (45% among films), against a bar of 15% and 90% for predicting no change", "least_change_taken_as_resolved": "57%"}, "Tauc gap": {"bar": "missed, with an error in a change of 23%, against a bar of 9% and 39% for predicting no change", "least_change_taken_as_resolved": "26%"}, "mean bond length": {"bar": "missed, with an error in a change of 2.7% among films, against a bar of 2% and 22% for predicting no change", "least_change_taken_as_resolved": "4%"}, "mean coordination number": {"bar": "missed, with an error in a change of 13% (15% among films), against a bar of 10% and 69% for predicting no change", "least_change_taken_as_resolved": "17%"}}}, "atoms_in_the_cell": {"B": 18, "Ge": 5, "Na": 8, "O": 57, "Si": 8}, "density_g_per_cm3": 2.331, "youngs_modulus_gpa": 30.52, "mean_coordination": 3.923, "mean_bond_length_angstrom": 1.788, "formation_energy_ev_per_atom": -2.446, "static_dielectric_constant": 5.49, "refractive_index": 1.487, "tauc_gap_ev": 5.988, "bulk_modulus_gpa": 25.813, "shear_modulus_gpa": 11.712, "electronic_dielectric_constant": 2.182, "hse06_gap_between_levels_at_gamma_ev": 4.618, "failures": [], "structure_from_the_learned_potential": {"cubic_cell_side_angstrom": 11.069, "positions_angstrom": {"B": [[5.877, 0.558, 1.526], [10.795, 9.73, 7.911], [5.163, 8.771, 9.461], [4.95, 10.305, 3.212], [0.748, 1.52, 0.59], [2.177, 2.663, 9.929], [9.281, 5.886, 5.097], [5.471, 11.0, 10.34], [4.401, 3.597, 10.62], [6.469, 2.147, 10.779], [0.078, 5.398, 3.505], [9.816, 1.501, 2.244], [8.717, 10.596, 7.0], [0.927, 8.33, 7.899], [2.277, 7.79, 1.927], [2.137, 3.668, 3.207], [2.548, 9.923, 3.348], [6.97, 4.681, 5.365]], "Ge": [[5.802, 6.653, 9.733], [2.838, 5.237, 1.018], [1.301, 1.152, 3.165], [8.524, 3.416, 0.861], [10.61, 7.46, 1.367]], "Na": [[6.133, 1.506, 7.59], [4.064, 6.852, 4.066], [0.705, 8.252, 4.658], [9.701, 1.719, 9.034], [8.07, 1.633, 4.501], [6.933, 7.156, 6.916], [11.044, 3.125, 5.272], [5.807, 3.372, 2.808]], "O": [[6.985, 3.579, 4.686], [7.888, 2.45, 10.618], [1.678, 7.249, 7.884], [8.96, 2.653, 2.342], [4.509, 7.808, 10.233], [10.514, 1.475, 0.944], [1.084, 1.936, 10.39], [10.725, 1.597, 3.431], [3.372, 2.682, 10.621], [11.06, 4.941, 9.036], [10.824, 2.79, 7.442], [8.911, 6.798, 1.832], [7.08, 6.587, 10.902], [5.268, 8.995, 3.428], [0.429, 9.127, 8.95], [5.822, 5.327, 5.908], [9.815, 10.65, 7.923], [4.128, 4.958, 10.933], [10.173, 9.161, 1.544], [1.399, 10.55, 3.733], [4.902, 3.249, 7.394], [3.16, 6.719, 1.881], [3.694, 5.75, 7.316], [0.205, 6.568, 2.844], [9.698, 7.192, 5.324], [0.293, 9.032, 6.812], [7.363, 4.602, 1.499], [1.265, 4.849, 6.768], [8.966, 0.336, 2.393], [8.12, 5.499, 5.66], [4.931, 10.111, 9.443], [5.962, 5.458, 8.511], [6.195, 8.191, 8.755], [2.572, 8.616, 3.02], [7.332, 8.039, 4.609], [7.619, 9.233, 2.257], [6.251, 1.788, 1.162], [3.137, 4.071, 2.354], [2.055, 3.364, 8.79], [2.273, 6.809, 5.294], [0.994, 4.373, 3.416], [5.692, 3.324, 10.522], [2.273, 2.452, 3.875], [8.503, 9.248, 6.564], [10.102, 5.074, 4.361], [3.663, 10.705, 3.379], [6.078, 1.047, 9.894], [5.842, 0.216, 2.867], [9.89, 4.24, 0.205], [9.519, 9.471, 4.083], [5.424, 10.694, 0.62], [6.381, 6.853, 2.414], [1.754, 1.18, 1.473], [1.306, 4.906, 0.317], [8.014, 0.556, 6.647], [1.306, 7.99, 1.061], [10.53, 6.755, 10.831]], "Si": [[10.959, 5.227, 10.598], [2.24, 6.169, 6.726], [5.006, 4.783, 7.28], [7.502, 6.212, 1.351], [9.109, 9.837, 2.52], [6.697, 8.268, 3.13], [8.79, 8.532, 5.168], [0.712, 3.899, 7.99]]}}, "structure_relaxed_by_dft": {"cubic_cell_side_angstrom": 11.019, "positions_angstrom": {"B": [[5.937, 0.595, 1.567], [10.753, 9.719, 7.873], [5.101, 8.705, 9.466], [4.968, 10.306, 3.211], [0.762, 1.544, 0.621], [2.169, 2.69, 9.865], [9.252, 5.797, 5.062], [5.537, 10.943, 10.332], [4.439, 3.619, 10.494], [6.518, 2.163, 10.745], [0.092, 5.392, 3.41], [9.801, 1.508, 2.308], [8.659, 10.531, 6.973], [0.915, 8.302, 7.846], [2.286, 7.805, 1.845], [2.196, 3.711, 3.12], [2.554, 9.926, 3.299], [6.924, 4.581, 5.333]], "Ge": [[5.578, 6.52, 9.751], [2.884, 5.295, 0.933], [1.365, 1.209, 3.197], [8.527, 3.431, 0.953], [10.561, 7.455, 1.285]], "Na": [[6.12, 1.497, 7.56], [4.003, 6.86, 4.048], [0.688, 8.258, 4.585], [9.654, 1.684, 9.092], [7.838, 1.476, 4.401], [7.001, 6.981, 7.039], [10.772, 3.093, 5.224], [5.679, 3.393, 2.806]], "O": [[6.903, 3.476, 4.656], [7.938, 2.498, 10.605], [1.623, 7.191, 7.821], [8.924, 2.638, 2.429], [4.368, 7.785, 10.234], [10.477, 1.491, 0.984], [1.086, 1.975, 10.369], [10.734, 1.621, 3.47], [3.38, 2.747, 10.532], [10.865, 4.756, 9.025], [10.744, 2.661, 7.38], [8.845, 6.82, 1.743], [6.919, 6.502, 10.863], [5.267, 9.002, 3.494], [0.45, 9.113, 8.906], [5.799, 5.26, 5.885], [9.756, 10.623, 7.898], [4.18, 5.024, 10.758], [10.146, 9.154, 1.522], [1.446, 10.559, 3.787], [4.797, 3.174, 7.338], [3.205, 6.757, 1.818], [3.595, 5.664, 7.196], [0.191, 6.583, 2.777], [9.671, 7.088, 5.369], [0.294, 9.023, 6.76], [7.331, 4.591, 1.57], [1.114, 4.822, 6.727], [8.967, 0.333, 2.478], [8.109, 5.364, 5.633], [4.966, 10.065, 9.454], [5.819, 5.386, 8.47], [6.075, 8.054, 8.753], [2.533, 8.624, 2.956], [7.324, 7.943, 4.625], [7.596, 9.204, 2.305], [6.287, 1.83, 1.183], [3.201, 4.116, 2.257], [2.018, 3.353, 8.705], [2.159, 6.731, 5.204], [1.027, 4.386, 3.273], [5.724, 3.329, 10.458], [2.37, 2.522, 3.825], [8.485, 9.162, 6.58], [10.063, 5.041, 4.256], [3.674, 10.708, 3.252], [6.153, 1.041, 9.876], [5.892, 0.269, 2.918], [9.948, 4.287, 0.45], [9.523, 9.349, 4.092], [5.505, 10.655, 0.674], [6.323, 6.839, 2.428], [1.783, 1.21, 1.49], [1.387, 4.931, 0.185], [7.926, 0.505, 6.576], [1.315, 7.956, 0.968], [10.478, 6.735, 10.696]], "Si": [[10.91, 5.192, 10.555], [2.135, 6.102, 6.647], [4.918, 4.711, 7.211], [7.427, 6.197, 1.345], [9.098, 9.781, 2.549], [6.671, 8.232, 3.168], [8.777, 8.433, 5.192], [0.634, 3.812, 7.929]]}}, "run_times": ["melt and quench on the learned potential PET-MAD-S 1.6 (with VASP's single points, to correct its pressure), 6 runs (96 to 101 atoms): 6,578 to 14,777 s each on 4 vCPUs (AMD EPYC).", "r²SCAN+rVV10 relaxation in VASP, 6 runs (96 to 101 atoms): 758 to 1,376 s each on 16 vCPUs (AMD EPYC).", "r²SCAN response to a field in VASP, 4 runs (96 to 101 atoms): 1,434 to 2,473 s each on 16 vCPUs (AMD EPYC).", "r²SCAN+rVV10 force constants in VASP, 4 runs (96 to 101 atoms): 939 to 1,616 s each on 16 vCPUs (AMD EPYC).", "r²SCAN+rVV10 elastic constants in VASP, 6 runs (96 to 101 atoms): 1,551 to 2,439 s each on 16 vCPUs (AMD EPYC).", "HSE06 levels in VASP, 4 runs (96 to 101 atoms): 122 to 182 s each on 16 vCPUs (AMD EPYC).", "r²SCAN optical spectrum in VASP, 4 runs (96 to 101 atoms): 528 to 898 s each on 16 vCPUs (AMD EPYC, Intel Xeon).", "r²SCAN response to a field in VASP (again, by damped steps, as the Born charges had missed their sum rule), 3 runs (96 to 101 atoms): 1,917 to 3,921 s each on 16 vCPUs (AMD EPYC)."]}